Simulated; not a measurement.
{"formula": "Ho3Ni6Ga2", "space_group": "Im-3m", "property": "electric field gradients and quadrupole couplings", "method": {"name": "r²SCAN", "program": "our DFT code", "known_error": "In our tests on 74 crystals, 83 quadrupole couplings of various elements lay typically 10% from the measured ones, and within 25% four times in five, though small ones can be far off."}, "notes": ["The gradients are for atoms at rest. Vzz is the tensor's principal value of largest size. A coupling is the size of eQVzz/h, for the isotope's tabulated quadrupole moment Q (Stone, IAEA, INDC(NDS)-0833, 2021).", "The gradient at Ni is less sure than the known error says. In our repeats of gradients over 0.3 × 10²¹ V/m² that passed our other checks, our DFT code's and VASP's sizes differed by over a quarter at 17 of 48 sites of Ni and 12 of 44 of Ir, against 4% of all others.", "In our tests on five metals of lanthanides with 4f in the core, each relaxed in both codes, our DFT code's and VASP's gradients at atoms other than the lanthanide and Pt differed by up to a quarter, and small ones and their asymmetries by more.", "Any hyperfine field from the 4f moments of Ho is left out.", "The remaining notes are on the crystal's structure and ground state.", "Ho is calculated as trivalent, with its 4f electrons held in the core, so their moment and levels are left out. Its PAW file is pslibrary's, regenerated with an added f projector that was set by agreement with VASP."], "caution": "Some of these results are doubtful; see the notes after them.", "values": {"sites": {"Ho": {"Vzz_1e21_V_per_m2": null}, "Ni": {"Vzz_1e21_V_per_m2": -3.06, "asymmetry": 0.02, "isotope": "61Ni", "quadrupole_coupling_size_MHz": 12.0, "highest_NQR_line_MHz": 5.99}, "Ga": {"Vzz_1e21_V_per_m2": 5.03, "asymmetry": 0.0, "Vzz_axis": "along ⟨111⟩", "isotope": "69Ga", "quadrupole_coupling_size_MHz": 20.8, "highest_NQR_line_MHz": 10.4}}}, "structure": {"cell": {"a": 8.793}, "sites": [["Ho", "12e", 0.2931, 0, 0], ["Ni", "24h", 0, 0.336, 0.336], ["Ga", "8c", 0.25, 0.25, 0.25]], "relaxed_in": "r²SCAN", "starting_structure": "a calculated one from the Materials Project"}, "ground_state": {"method": "r²SCAN", "program": "our DFT code", "energy_above_hull_meV_per_atom": 0, "magnetic_order_without_4f_moments": "none"}, "notes_on_the_results": {"notes": ["In 10²¹ V/m², Vzz comes out as +10.8 (asymmetry 0.00) at Ho. That isn't given as a value, since the 4f electrons are frozen as a round shell, which leaves out their own gradient.", "Among the atoms of Ga, Vzz lies along 4 different directions.", "By Löwdin's projections, Ga's p orbital along the axis of Vzz holds 0.91 electrons, and the two across it 0.89 each on average. These counts move charge from anions to cations, so they compare only between sites with like neighbours, and to about 0.03 electron. In our tests an imbalance of under 0.2 electron followed the gradient poorly.", "At Ni, a coarser mesh of k-points may change the gradient by up to a quarter, or by 0.04 × 10²¹ V/m² where it is small."]}, "run_times": {"this_property": ["Our DFT code, r²SCAN single point with electric field gradients (22 atoms, 500 k-points): 18 s on 16 vCPUs (AMD EPYC).", "Our DFT code, r²SCAN single point with electric field gradients (22 atoms, 7×7×7 k-mesh): 37 s on 4 vCPUs (AMD EPYC).", "Our DFT code, r²SCAN single point (22 atoms, 7×7×7 k-mesh): 52 s on 4 vCPUs (AMD EPYC).", "Together these used 11 vCPU-minutes."]}}